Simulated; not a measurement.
{"defect": "a dangling bond on Ge, backed by three Ge", "passivant": "OH", "place": "0.5 Å into the Ge from interface 2, the lower (001) face of Ge under Al₂O₃", "stack": "Al₂O₃ on Ge(001)", "series": ["one dangling bond's passivants (at H116, a dangling bond on Ge, backed by three Ge) in a stack of Al₂O₃ on Ge(001), by the passivant", "OH on the dangling bonds in a stack of Al₂O₃ on Ge(001)"], "model": "The clean cell has 242 atoms and is 11.4 × 11.4 Å in the plane. It repeats 17 Å of Ge and 13 Å of amorphous Al₂O₃, with no vacuum. The cell is a periodic stack of 17 Å of Ge(001), at its own r²SCAN lattice in the plane, and 13 Å of amorphous Al₂O₃, of about 3.1 g/cm³. The channel's two faces have 25 Ge–O and 4 Ge–H bonds, and 2 Ge–Ge between their own atoms. The film has just enough oxygen to close every shell. The learned potentials NEP89 and PET-MAD melted the film and cooled it over about 140 ps, with restraints that kept the faces' chosen bonds, the layers and a small dipole, and kept it from crystallising. It was chosen from several such quenches for a clean gap and a weak field in the channel, in r²SCAN. r²SCAN made and undid 12 defects in it, to let it settle, and relaxed its atoms and its period. A real interface has many local structures, and this is only one model. ", "method": "Plane-wave PAW DFT in our DFT code, with waves that fade out about a cutoff of 510 eV and end at 561, the one k-point (¼, ¼, ¼) and 0.01 eV of Gaussian smearing. The meta-GGA r²SCAN and the screened hybrid HSE06 each relaxed all the atoms, at a fixed lattice. The learned potential PET-MAD, which knows no charge, relaxed 11 starts of the bare defect and 48 with the passivant, and proposed their forms. Rough neutral single points, and then the relaxed states' orbitals, suggested which charges could be stable with the Fermi level between about -1.6 and 2.5 eV on HSE06's scale below. No charge past ±4 was tried, nor past ±2 in a cell that differs from the clean one only by an O atom or an added H. r²SCAN relaxed the likeliest forms, and any that were built by rule, with the charge +1, 0 or −1 when bare and 0 with the passivant. In each charge that the passivated one held, it also relaxed any new form among the lowest two that another learned potential found from those forms and 32 or more distortions. For the passivated defect that search had two rounds, whose starts and forms are counted together, repeats included. The second had more and other distortions, and handed up to twice as many forms to r²SCAN. HSE06 relaxed the lowest of them, and further starts. Each charge's lowest state was then solved again with a free spin and a search for lower electronic states. A charge counts only if it stays at the defect, and its periodic images are removed by this study's own solution of Komsa and Pasquarello's model for layered dielectrics. The single points are only of the charges that HSE06 holds. So small a cell can't show a shallow level. A layer's band edges are calculated apart, in the same functional on a k-mesh, and lined up by the potential at its inner atoms. They are the bulk material's, and lack a thin layer's confinement, though a monolayer's are those of the lone sheet. A crystal's have r²SCAN's shift from spin–orbit coupling, which nothing else has, and a glass's lie in the tails of its bands. No energy has vibrations or temperature.", "known_errors": "Against 10 measured activation energies of H₂'s reaction with dangling bonds and of the H's loss, with zero-point terms, HSE06 was 0.35 eV off on average (16% of their size). That missed our marks, but beat predicting no change between like cases. The others' mean misses were: HISS 0.36 eV (17%), r²SCAN 0.39 eV (18%). At the Si and Ge of a channel, its barriers counted from H₂ in the gas were on average 0.33 eV too low (21%), and its energies to free an H atom 0.48 eV too high (18%). Some of the measured barriers count from H₂ dissolved in the oxide, which could move that first error by 0.1 eV (6%) either way. Those are all in Si, SiGe, SiC or SiO₂, and no other material's, passivant's or step's energy was checked. r²SCAN's anharmonic X–H stretches were on average 2.6% from 12 measured ones, some of them on free surfaces. That failed our check, as it did no better between like cases than predicting no change. Against 10 measured levels of dangling bonds at Si and SiC under SiO₂, HSE06 was 0.58 eV off on average (28% of the gap). That failed our check, as it did no better between like cases than predicting no change. On Si its +1/0 levels were on average 0.31 eV too low (28%), and its 0/−1 levels 0.13 eV too high (12%). On SiC those of a C adatom over a second-layer C, which may not be the measured centre, were 2.01 eV too high (62%). Against 46 measured levels of main-group defects in bulk crystals, placed in the middle of such stacks' channels, HSE06 gave a value for 43, and was 0.13 eV off on average (7% of the gap). That missed our marks, but beat predicting no change between like cases. Against 24 measured levels of transition metals placed likewise, HSE06 was 0.18 eV off on average (13% of the gap). That passed our check. Against 9 measured levels in insulators, which are less surely assigned, HSE06 gave a value for 7, and was 0.54 eV off on average (8% of the insulator's calculated gap), mostly too low. That missed our marks, but beat predicting no change between like cases. Against 36 measured valence offsets at insulators, HSE06 was 0.73 eV off on average (36% of their size), mostly too low. That missed our marks, but beat predicting no change between like cases. HSE06's isotropic hyperfine couplings were a median of 22% from 9 measured ones. That missed our marks, but beat predicting no change between like cases. This stack's HSE06 barrier for holes from Ge into amorphous Al₂O₃, as a mean over its interfaces, is 0.90 eV (28%) under one laboratory's measurement. A 4×4 k-mesh moved r²SCAN's formation energies of seven defects by up to 0.03 eV (about 1%) in a stack on Si that is 12 Å wide, and a Si vacancy's by 0.18 eV (about 5%) in one of 11 Å. The search for forms had one round unless the method says two, and it can miss a lower one, above all in a glass. After one round, a harder search put some charge over 0.1 eV lower in r²SCAN in 18 of 70 random defects, by 0.55 eV on average (19% of those formation energies) and up to 1.3. After two, a third round did so in 8 of 50 others, by 0.47 eV on average (23% of those formation energies) and up to 1.0. A state with fewer than two unpaired electrons had our DFT code's light search for lower electronic states, and its standard one lowered none of 180 such states. In 139 defects, VASP's r²SCAN levels on the same structures differed by 0.02 eV on average (0.8% of the first layer's HSE06 gap). In 73 cases drawn at random, a wider search from another seed found a passivated form over 0.1 eV lower in r²SCAN for 21, by up to 3.44 eV (74% of its binding energy). In 69 cases, VASP's r²SCAN binding energy on the same structures differed by 0.03 eV on average (0.5%).", "notes": ["The stack was built round an H atom at this site, so a larger passivant may have less room than one that was there as the insulator grew.", "In each charge the search preferred forms in which the passivant stays as a cap on that atom. One with other bonds can be lower.", "Bare: At a level outside the gap of Ge, one of the two charges would in time give its carrier to those bands. It stays at the defect here, since this thin cell's gap is wider or its own atoms hold it.", "With the passivant: No other charge was run, as no form had an orbital at the defect that could take one in that range. This cell can't show a shallow level.", "With the passivant: The defect may have further levels in its own layer's wider gap, since a charge whose orbital lies in the bands of Ge can't be kept on it here.", "With the passivant: In charge 0 it lies 0.6 Å into the amorphous Al₂O₃ from interface 2, the lower (001) face of Ge under Al₂O₃."], "conventions": "Edges, levels and orbitals count from each functional's own valence edge of Ge, where that layer comes nearest to the bare defect. A built-in field makes that edge vary with depth, which moves any energy that changes the charge. A binding energy is what it takes to remove the passivant, and a reaction energy is negative where passivation gives energy off. An energy at an edge or at mid-gap has the Fermi level there in Ge, and each defect in its lowest held charge. Atoms keep their numbers in the clean stack, added ones follow those, and z runs across the layers. Each near atom is at its periodic image nearest the defect, so a bond may cross the cell's edge. An IAO charge is an atom's charge in our DFT code's intrinsic atomic orbitals.", "band_edges_eV": {"HSE06": {"Ge": {"valence": 0.0, "conduction": 0.67}, "amorphous Al₂O₃": {"valence": -2.26, "conduction": 3.18}}, "HISS": {"Ge": {"valence": 0.0, "conduction": 0.93}, "amorphous Al₂O₃": {"valence": -2.7, "conduction": 3.81}}, "TASK": {"Ge": {"valence": 0.0, "conduction": 0.73}, "amorphous Al₂O₃": {"valence": -1.77, "conduction": 4.34}}, "r²SCAN": {"Ge": {"valence": 0.0, "conduction": 0.26}, "amorphous Al₂O₃": {"valence": -1.65, "conduction": 2.73}}, "G₀W₀ from HSE06, in the bulk crystal, on HSE06's scale, with no like correction to the defect's levels": {"known_error": "G₀W₀'s edges aren't shown to be better than the hybrids'.", "Ge": {"valence": -0.51, "conduction": 0.27}}}, "binding_energy_eV": {"against a free OH radical": {"with both in charge 0": {"HSE06": 3.55, "HISS": 3.61, "r²SCAN": 3.69}, "at the valence edge": {"HSE06": 3.55, "HISS": 3.61, "r²SCAN": 3.57}, "at mid-gap": {"HSE06": 3.29, "HISS": 3.51, "r²SCAN": 3.43}, "at the conduction edge": {"HSE06": 2.96, "HISS": 3.05, "r²SCAN": 3.3}}}, "reaction_energy_at_mid-gap_eV": {"exchanging atoms with O₂ molecules and H₂ molecules": {"HSE06": -2.9, "HISS": -3.28, "r²SCAN": -2.98}, "from H₂O, giving off 1/2 H₂": {"HSE06": -0.29, "HISS": -0.52, "r²SCAN": -0.5}}, "effect on the gap of Ge": {"bare, it has a deep level in the gap; with the passivant, it is neutral across the gap": ["HSE06", "HISS"], "bare, it has the charge −1 across the gap, as a fixed charge or an ionised acceptor; with the passivant, it is neutral across the gap": ["r²SCAN"]}, "lowest_held_charges_as_the_Fermi_level_rises_through_that_gap": {"bare": {"HSE06": ["0", "−1"], "HISS": ["0", "−1"], "TASK": ["0", "−1"], "r²SCAN": ["−1"]}, "passivated": {"HSE06": ["0"], "HISS": ["0"], "r²SCAN": ["0"]}}, "charge_transition_levels_eV": {"bare": {"+1/0": {"HSE06": -0.33, "HISS": -0.2, "TASK": -0.52}, "0/−1": {"HSE06": 0.07, "HISS": 0.36, "TASK": 0.08, "r²SCAN": -0.12}}, "passivated": "No deep level was found."}, "agreement_of_the_functionals": {"spread_of_the_binding_energy_at_mid-gap": "0.22 eV, or 7% of HSE06's binding energy", "all_give_the_reaction_with_the_elements_one_sign": true, "all_give_one_effect_on_the_gap": false}, "bare_at_mid-gap_in_HSE06": [{"charge": "−1", "net_spin_moment_mu_B": 0, "atoms": [{"atom": "Ge6", "bonds_angstrom": {"Ge9": 2.516, "Ge16": 2.516, "Ge3": 2.557}, "bond_angles_degrees": [87.8, 92.8, 95.9], "iao_charge": 0.04, "iao_charge_in_the_clean_stack": 0.11}], "largest_move_of_a_host_atom_angstrom": {"within 5 Å": 0.5, "beyond": 0.06}, "localised_orbitals": [{"eV": -0.29, "spin": "both", "filling": 1.0, "share_on_the_near_atoms": 0.65, "largest_shares": {"Ge6": 0.28, "Ge16": 0.11, "Ge9": 0.05, "Ge24": 0.05}}], "included_correction_for_periodic_images_eV": 0.03}], "passivated_in_HSE06": [{"charge": "0", "net_spin_moment_mu_B": 0, "atoms": [{"atom": "O243", "bonds_angstrom": {"H244": 0.986, "Ge6": 1.758}, "bond_angles_degrees": [121.6], "iao_charge": -0.76}, {"atom": "H244", "bonds_angstrom": {"O243": 0.986}, "iao_charge": 0.39}, {"atom": "Ge6", "bonds_angstrom": {"O243": 1.758, "Ge16": 2.417, "Ge9": 2.477, "Ge3": 2.485}, "bond_angles_degrees": [91.8, 98.9, 106.0, 109.4, 110.9, 136.9], "iao_charge": 0.54, "iao_charge_in_the_clean_stack": 0.11}], "new_bonds_angstrom": {"Ge6–O243": 1.76, "O243–H244": 0.99}, "largest_move_of_a_host_atom_angstrom": {"within 5 Å": 0.13, "beyond": 0.06}, "included_correction_for_periodic_images_eV": 0.0, "near_atoms_angstrom": {"O243": [-0.32, 0.31, -0.22], "H244": [-0.34, -0.33, -0.98], "Ge6": [0.67, 0.02, 1.2], "O219": [-0.37, -1.36, -2.28], "O137": [2.27, -0.35, -1.44], "Ge16": [-1.04, 0.93, 2.66], "O115": [-1.23, -2.84, 0.07], "Al197": [1.45, -1.61, -2.39], "Ge3": [2.57, 1.61, 1.3], "Ge9": [1.73, -1.93, 2.3], "O117": [-2.87, 2.07, -0.42], "O113": [3.04, 1.91, -0.36], "Al176": [-0.69, -3.2, -1.58], "Ge7": [-2.39, 2.47, 1.29], "O230": [1.18, 1.54, -3.2], "O139": [-0.13, 3.47, -1.7], "O224": [1.09, -3.27, -1.87], "Al148": [-1.85, 3.21, -1.39], "O138": [-1.79, 2.19, -2.93], "Al143": [-0.89, -1.04, -3.95], "O124": [-2.67, -0.73, -3.67]}}], "hydrogen's_vibrations_in_r²SCAN": {"charge": "0", "stretches_with_only_that_bond's_atoms_moving_per_cm": [{"bond": "O243–H244", "length_angstrom": 0.992, "with_H": {"harmonic": 3167, "anharmonic_fundamental": 2788}, "with_D": {"harmonic": 2306, "anharmonic_fundamental": 2110}}]}, "higher_forms_with_the_passivant": {"charge 0": {"r²SCAN": [{"eV_higher": 0.39, "net_spin_moment_mu_B": 0, "new_bonds_angstrom": {"Ge6–O243": 1.8, "O149–Al184": 2.14, "O166–Al183": 2.21, "Al197–O243": 2.15, "O243–H244": 0.97}, "broken_bonds_angstrom": {"O149–Al197": 2.96}}]}}, "run_times": ["r²SCAN relaxation in our DFT code, 11 runs (241 to 243 atoms): 102 to 1,098 s each on 16 vCPUs (AMD EPYC, Intel Xeon, Intel Xeon 6975P-C).", "search of the defect's forms with the learned potential PET-MAD, 3 runs (241 to 243 atoms): 154 to 328 s each on 16 vCPUs (AMD EPYC, Intel Xeon).", "r²SCAN single point with a search for lower states in our DFT code, 4 runs (241 to 243 atoms): 150 to 241 s each on 16 vCPUs (AMD EPYC).", "r²SCAN rough single points on the proposed forms in our DFT code, 3 runs (241 to 243 atoms): 43 to 268 s each on 16 vCPUs (AMD EPYC, Intel Xeon).", "HSE06 relaxation in our DFT code (242 atoms): 231 s on 32 vCPUs (AMD EPYC).", "HSE06 single point with a search for lower states in our DFT code, 2 runs (242 to 243 atoms): 51 to 63 s each on one H100.", "HSE06 relaxation in our DFT code, 3 runs (241 atoms): 23 to 28 s each on one H200.", "HSE06 single point with a search for lower states in our DFT code, 3 runs (241 atoms): 43 to 48 s each on one H200.", "HISS single point with a search for lower states in our DFT code, 4 runs (241 to 242 atoms): 58 to 83 s each on one H200.", "TASK single point with a search for lower states in our DFT code, 4 runs (241 to 242 atoms): 160 to 453 s each on 16 vCPUs (AMD EPYC, Intel Xeon).", "relaxations with a learned potential, and not DFT, 2 runs (243 atoms): 7 to 14 s each on one shared H100.", "r²SCAN relaxation in our DFT code, 2 runs (243 atoms): 18 s each on one H100.", "HSE06 relaxation in our DFT code (243 atoms): 28 s on one H100.", "HISS single point with a search for lower states in our DFT code (243 atoms): 82 s on one H100.", "r²SCAN displacements of hydrogen in our DFT code (243 atoms): 971 s on 16 vCPUs (Intel Xeon)."]}